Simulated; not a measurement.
{"formula": "La2Cu4AgGa3", "space_group": "P-4m2", "property": "relaxed structure and formation energy", "method": {"name": "r²SCAN", "program": "dft", "known_error": "On alloys and other crystals with few anions or none in our tests, it missed measured formation enthalpies by 0.05 eV per atom and volumes by 1.5% on average. Its competing phases and elements may have used any of our builds. Put on one zero, their energies agreed within 0.13 meV per atom in nine of ten, but about one magnetic run in fifty ended in another state."}, "notes": ["A learned potential took the relaxation's first steps, and DFT finished it. No distortion of lower symmetry was looked for, except any that an order of spins or orbitals brings, so the crystal may be unstable against one.", "The hull is built from a list of measured and predicted phases of these elements, in the same method. Most of those were relaxed by a learned potential and then loosely by DFT, which in a few left the potential's cell as it was.", "In our tests the cohesive energies of 22 transition metals missed by 0.4 eV per atom on average, and a compound carries its elements' errors in proportion.", "The states at the Fermi level are averaged over about 0.1 eV.", "A label such as Cu1 counts that element's sites, in the structure's order.", "The formation energy is relative to double hcp La, fcc Cu, fcc Ag and α-Ga.", "Our list of phases has no other structure of this formula, so none was compared."], "values": {"formation_energy_eV_per_atom": -0.379, "energy_above_hull_meV_per_atom": 46, "cohesive_energy_eV_per_atom": 3.86, "band_gap_eV": 0.0, "states_at_fermi_level_per_eV_per_atom": 0.56, "unenhanced_sommerfeld_coefficient_mJ_per_K2_per_mol_of_atoms": 1.32, "density_g_per_cm3": 7.55, "volume_Å3_per_atom": 18.68, "magnetic_order": "none", "dimensions_of_bonding": 3, "is_polar": false, "nearest_neighbours_Å": {"Cu–Ga": 2.42, "Cu–Ag": 2.55, "La–Cu": 3.24}, "neighbours": {"La": "8 Cu (4 at 3.24 and 4 at 3.30 Å), 6 Ga (4 at 3.30 and 2 at 3.34 Å) and 2 Ag at 3.34 Å", "Cu1 and Cu2": "4 Ga at 2.48 Å, 4 Cu at 3.07 Å and 4 La at 3.24 Å", "Cu3": "3 Ga (1 at 2.42 and 2 at 2.55 Å), 2 Ag at 2.55 Å and 4 La at 3.30 Å", "Ag": "4 Cu at 2.55 Å, 4 Ga at 3.07 Å and 4 La at 3.34 Å [distorted cuboctahedron]", "Ga1": "4 Cu at 2.55 Å, 4 Ag at 3.07 Å and 4 La at 3.34 Å [distorted cuboctahedron]", "Ga2": "5 Cu (1 at 2.42 and 4 at 2.48 Å) and 4 La at 3.30 Å"}, "shortest_distances_of_other_pairs_Å": {"Ga–Ga": 3.89}, "lowest_mixture_of_other_formulas": [{"formula": "LaGa2", "space_group": "P6/mmm", "share_of_atoms": 0.45, "formation_energy_eV_per_atom": -0.819, "structure_is_from": "the Materials Project"}, {"formula": "LaCu13", "space_group": "Fm-3c", "share_of_atoms": 0.316, "formation_energy_eV_per_atom": -0.077, "structure_is_from": "the Materials Project"}, {"formula": "La14Ag51", "space_group": "P-6", "share_of_atoms": 0.128, "formation_energy_eV_per_atom": -0.253, "structure_is_from": "the Materials Project"}, {"formula": "Cu", "share_of_atoms": 0.107}], "energy_above_that_mixture_meV_per_atom": 46}, "structure": {"cell": {"a": 4.345, "c": 9.896}, "sites": [["La", "2g", 0, 0.5, 0.2434], ["Cu", "1a", 0, 0, 0], ["Cu", "1b", 0.5, 0.5, 0], ["Cu", "2g", 0, 0.5, 0.6344], ["Ag", "1c", 0.5, 0.5, 0.5], ["Ga", "1d", 0, 0, 0.5], ["Ga", "2g", 0, 0.5, 0.8793]], "relaxed_in": "r²SCAN", "before_relaxation": {"source": "a calculated one from the Alexandria database", "space_group": "P-4m2", "cell": {"a": 4.318, "c": 10.267}, "sites": [["La", "2g", 0, 0.5, 0.2394], ["Cu", "1a", 0, 0, 0], ["Cu", "1b", 0.5, 0.5, 0], ["Cu", "2g", 0, 0.5, 0.6403], ["Ag", "1c", 0.5, 0.5, 0.5], ["Ga", "1d", 0, 0, 0.5], ["Ga", "2g", 0, 0.5, 0.8782]]}}, "notes_on_the_results": {"notes": ["No lower state came from starting with parallel or opposed spins."]}, "run_times": {"relaxation_and_ground_state": ["The learned potential PET-MAD, first guess at the structure, which DFT may not use (10 atoms): 13 s on 4 vCPUs (AMD EPYC).", "r²SCAN single point, 8 runs (10 atoms): from 13 s (196 k-points, light settings) to 34 s (192 k-points, spin-polarised, light settings) on 4 vCPUs (AMD EPYC), summing to 3.2 min.", "r²SCAN single point, 4 runs (20 atoms, spin-polarised, light settings): from 19 s (98 k-points) to 29 s (96 k-points) on 16 vCPUs (AMD EPYC), summing to 93 s.", "r²SCAN relaxation (10 atoms, 196 k-points, 5 steps): 36 s on 4 vCPUs (AMD EPYC).", "r²SCAN single point with band energies (10 atoms, 256 k-points, bands at 126 k-points): 14 s on 16 vCPUs (AMD EPYC).", "Together these used 45 vCPU-minutes."]}}